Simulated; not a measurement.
{"formula": "CaGe3Se4", "space_group": "Pm", "property": "relaxed structure and formation energy", "method": {"name": "r²SCAN+rVV10", "program": "dft", "known_error": "On compounds with a large volume per atom in our tests, it missed measured formation enthalpies by 0.06 eV per atom and volumes by 1.7% on average. Its competing phases and elements may have used one too. Put on one zero, their energies agreed within 0.13 meV per atom in nine of ten, but about one magnetic run in fifty ended in another state."}, "notes": ["The hull is built from a list of measured and predicted phases of these elements, in the same method. Most of those were relaxed by a learned potential and then loosely by DFT, which in a few left the potential's cell as it was.", "A label such as Ge1 counts that element's sites, in the structure's order.", "The formation energy is relative to fcc Ca, diamond Ge and trigonal Se.", "Our list of phases has no other structure of this formula, so none was compared."], "caution": "Some of these results are doubtful; see the notes after them.", "structure": {"cell": {"a": 4.184, "b": 3.975, "c": 11.604, "beta": 90.75}, "sites": [["Ca", "1a", 0, 0, 0], ["Ge", "1a", -0.0306, 0, 0.4973], ["Ge", "1b", 0.5233, 0.5, 0.762], ["Ge", "1b", 0.4927, 0.5, 0.2655], ["Se", "1a", 0.0788, 0, 0.2574], ["Se", "1a", 0.9308, 0, 0.746], ["Se", "1b", 0.5024, 0.5, 0.9868], ["Se", "1b", 0.5601, 0.5, 0.4865]], "relaxed_in": "r²SCAN+rVV10", "before_relaxation": {"source": "a calculated one from the Open Quantum Materials Database", "space_group": "Pm", "cell": {"a": 4.194, "b": 4.054, "c": 11.421, "beta": 90.55}, "sites": [["Ca", "1a", 0, 0, 0], ["Ge", "1a", 0.2379, 0, 0.496], ["Ge", "1b", 0.5482, 0.5, 0.7527], ["Ge", "1b", 0.7523, 0.5, 0.2546], ["Se", "1a", 0.3449, 0, 0.2576], ["Se", "1a", 0.9506, 0, 0.7426], ["Se", "1b", 0.4981, 0.5, 0.9796], ["Se", "1b", 0.8379, 0.5, 0.4743]]}}, "values": {"formation_energy_eV_per_atom": -0.7, "energy_above_hull_meV_per_atom": 65, "cohesive_energy_eV_per_atom": 3.85, "band_gap_eV": 0.72, "gap_is_direct": true, "least_direct_gap_eV": 0.72, "density_g_per_cm3": 4.94, "volume_Å3_per_atom": 24.13, "magnetic_order": "none", "dimensions_of_bonding": 3, "is_polar": true, "nearest_neighbours_Å": {"Ge–Se": 2.58, "Ca–Se": 2.88}, "neighbours": {"Ca": "6 Se at 2.88 to 3.00 Å [CaSe₆ octahedron, angles 83 to 97°]", "Ge1": "6 Se at 2.63 to 3.18 Å [GeSe₆ octahedron, uneven bonds, angles 78 to 98°]", "Ge2 and Ge3": "6 Se (3 at 2.58 to 2.64 and 3 at 3.16 to 3.23 Å)", "Se1 and Se2": "5 Ge at 2.63 to 3.18 Å and 1 Ca at 2.96 to 3.00 Å", "Se3": "2 Ge at 2.61 and 3.23 Å and 4 Ca (2 at 2.88 and 2 at 2.90 Å)", "Se4": "6 Ge (3 at 2.58 to 2.63 and 3 at 3.18 to 3.20 Å)"}, "shortest_distances_of_other_pairs_Å": {"Ge–Ge": 3.88, "Ca–Ge": 3.93, "Ca–Ca": 3.98}, "lowest_mixture_of_other_formulas": [{"formula": "GeSe", "space_group": "R-3m", "share_of_atoms": 0.75, "formation_energy_eV_per_atom": -0.242, "structure_is_from": "Alexandria"}, {"formula": "CaSe", "space_group": "Fm-3m", "share_of_atoms": 0.25, "formation_energy_eV_per_atom": -2.337, "structure_is_from": "the Materials Project"}], "energy_above_that_mixture_meV_per_atom": 65}, "notes_on_the_results": {"notes": ["DFT reaches this structure both by itself and after a learned potential has taken the relaxation's first steps. No distortion of lower symmetry was looked for, except any that an order of spins or orbitals brings, so the crystal may be unstable against one.", "The crystal's relaxation moved far from the starting structure.", "Through its 6 Se, Ca shares edges with 4 Ca and 8 Ge, and corners with 4 Ca (Ca–Se–Ca 174°) and 2 Ge. Through its 6 Se, Ge1 shares edges with 12 Ge, and corners with 2 Ca and 4 Ge (Ge–Se–Ge 168°). Through their 6 Se, Ge2 and Ge3 each share edges with 4 Ca and 8 Ge, and corners with 6 Ge (Ge–Se–Ge 167 to 179°).", "The GeSe in the mixture lies 29 meV per atom below a measured form, which is in space group Pnma (COD 1528768).", "No moments survive from a start with parallel spins.", "The band gap is direct, at the zone-boundary point k = (0.5, 0, 0). The conduction bands are as low at the zone-boundary point k = (0, 0.5, 0), to within 0.01 eV. Here k is in the reciprocal axes of the conventional cell.", "At its size, the gap in r²SCAN+rVV10 is typically 20 to 40% too narrow, by our tests, and can be under half the real one."]}, "run_times": {"relaxation_and_ground_state": ["The learned potential PET-MAD, first guess at the structure, which DFT may not use (8 atoms): 21 s on 4 vCPUs (AMD EPYC).", "r²SCAN+rVV10 single point, 2 runs (8 atoms, 50 k-points, spin-polarised): 16 to 18 s each on 4 vCPUs (AMD EPYC).", "r²SCAN+rVV10 relaxation, 3 runs (8 atoms, 50 k-points): from 27 s (9 steps) to 40 s (13 steps) on 4 vCPUs (AMD EPYC), summing to 94 s.", "r²SCAN+rVV10 relaxation (8 atoms, 196 k-points, 9 steps): 37 s on 16 vCPUs (AMD EPYC).", "r²SCAN+rVV10 single point with band energies (8 atoms, 50 k-points, bands at 118 k-points): 14 s on 16 vCPUs (AMD EPYC).", "r²SCAN+rVV10 single point with band energies (8 atoms, 50 k-points, bands at 40 k-points): 13 s on 4 vCPUs (AMD EPYC).", "Together these used 24 vCPU-minutes."]}}